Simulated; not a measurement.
{"formula": "Dy3Si2O6Cl5", "space_group": "C2/m", "property": "large polarons", "method": {"name": "r²SCAN, by Fröhlich's model and Feynman's solution of it, from the band masses, the Born charges and the vibrations at Γ", "program": "our DFT code", "known_error": "In our tests on six simple semiconductors and halides, the electrons' coupling lay within 20% of the value that follows from measurements in five (listed by Devreese, arXiv:cond-mat/0004497) and was half of it in CuCl (whose measured phonon we took from memory), and holes, edges of d or f bands and compounds of Pb, Bi or Po weren't tested; none of those tests used our PAW files with 4f in the core."}, "notes": ["With 4f held in the core, the band edges are those of the other electrons, and the real crystal may have a 4f level between them.", "Masses are in electron masses, at the polar phonons' energy from each band edge, and α is the Fröhlich coupling. The model leaves out short-range forces, which can trap a carrier whatever its α.", "Here k is in the reciprocal vectors of the cell that is given.", "The remaining notes are on the crystal's structure and ground state.", "Dy is calculated as trivalent, with its 4f electrons held in the core, so their moment and levels are left out. Its PAW file is pslibrary's, regenerated with an added f projector that was set by agreement with VASP.", "The gap in r²SCAN is usually too narrow, but the 4f levels that are left out, above all Pr's and Tb's, can really lie inside a wide gap, and make the real one narrower still."], "caution": "Some of these results are doubtful; see the notes after them.", "structure": {"cell": {"a": 10.559, "b": 10.37, "c": 11.607, "beta": 103.25}, "sites": [["Dy", "4e", 0.25, 0.25, 0], ["Dy", "8j", 0.167, 0.2487, 0.6696], ["Si", "8j", 0.0364, 0.1455, 0.1446], ["O", "4g", 0, 0.1409, 0], ["O", "4i", 0.0483, 0, 0.1955], ["O", "8j", 0.0876, 0.2197, 0.8281], ["O", "8j", 0.1747, 0.2185, 0.1718], ["Cl", "4i", 0.2209, 0, 0.6651], ["Cl", "4i", 0.3126, 0, 0.0028], ["Cl", "4i", 0.3767, 0, 0.3578], ["Cl", "8j", 0.1054, 0.2207, 0.4201]], "relaxed_in": "r²SCAN", "starting_structure": "a calculated one from the Materials Project"}, "values": {"electron_frohlich_coupling": null, "electron_polaron_binding_meV": null, "electron_polaron_mass_m_e": null, "hole_frohlich_coupling": null, "hole_polaron_binding_meV": null, "hole_polaron_mass_m_e": null, "mean_longitudinal_polar_phonon_meV": null}, "ground_state": {"method": "r²SCAN", "program": "our DFT code", "energy_above_hull_meV_per_atom": 0, "magnetic_order_without_4f_moments": "none"}, "notes_on_the_results": {"notes": ["A vibration at Γ is imaginary, at 113i cm⁻¹, so the crystal would distort. That vibration's kinetic energy is 49% Dy and 48% O.", "ε∞ is 3.03. What follows is for the undistorted crystal, and leaves out any vibration that stays imaginary with the long wave's own field. By the others, 1/ε∞ − 1/ε₀, as a mean over directions, is 0.220. The longitudinal polar modes that screen most lie between 13 and 124 meV. One mean stands for them only roughly. Of all this, only ε∞ counts as a value.", "Electrons, at the zone-boundary point k = (1, 0, −0.5): the conductivity mass is 1.3, and α uses ⟨√m⟩² = 2.4. Summed over the polar modes, α is 6.78, and with a mean phonon of 40 meV the length √(ħ/2mω) is 6.4 Å. The polaron is bound by 308 meV, and its mass is 61. With the band's anisotropy, the coupling is taken to add to the polaron's mass as α = 8.58 would in a round band. By direction and band, the masses run from about 0.65 to 25 or more, so one mass stands for them only roughly. The polaron's binding and mass are unsure, since so strongly coupled a carrier may well trap itself and hop, which a large polaron's model doesn't describe. None of these numbers for the electrons counts as a value, since the crystal would distort, and since in r²SCAN another valley at a point near k = (0, 0, 0.5), or a flat stretch of the band, lies within 0.05 eV of their edge, and the model leaves that out.", "Holes, at Γ: the conductivity mass is 4.1, and α uses ⟨√m⟩² = 4.6. Summed over the polar modes, α is 9.40, and with a mean phonon of 39 meV the length √(ħ/2mω) is 4.6 Å. The polaron is bound by 481 meV, and its mass is 680. With the band's anisotropy, the coupling is taken to add to the polaron's mass as α = 10.80 would in a round band. By direction and band, the masses run from about 2.8 to 12 or more, so one mass stands for them only roughly. The polaron's binding and mass are unsure, since so strongly coupled a carrier may well trap itself and hop, which a large polaron's model doesn't describe. None of these numbers for the holes counts as a value, since the crystal would distort."]}, "run_times": {"this_property": ["Our DFT code, r²SCAN DFPT Γ-point phonons, permittivity and Born charges with their ground state (32 atoms, 18 k-points, 4×4×4 k-mesh for the field's response in a reduced basis): 20 min on 16 vCPUs (Intel Xeon).", "Our DFT code, r²SCAN single point with band energies, 4 runs (32 atoms, 18 k-points): from 12 s (bands at 20 k-points) to 67 s (bands at 105 k-points) on 16 vCPUs, summing to 2.0 min.", "Our DFT code, r²SCAN single point with band energies (32 atoms, 18 k-points, bands at 1 k-point): 26 s on 4 vCPUs (Intel Xeon).", "Together these used 5.8 vCPU-hours."]}}